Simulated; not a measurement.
{"formula": "Ca4GaSnN2", "space_group": "Amm2", "property": "plasma frequency and Fermi velocity", "method": {"name": "r²SCAN", "program": "The DFT code and BoltzTraP2 26.3.1", "known_error": "In our tests on 28 metals, its plasma frequencies missed the measured ones by 13% in the median and were mostly too high, most of all in the magnets Fe and FeSn, at 1.7 and 2.6 times the measured."}, "notes": ["BoltzTraP2 interpolated the bands from 600 irreducible k-points. The sums over the Fermi surface are at 300 K, without spin–orbit coupling. The plasma frequency is Drude's, unscreened. All electrons are taken to have one mean free path λ, which isn't calculated. Correlations that make electrons heavier are left out."], "caution": "Some of these results are doubtful; see the notes after them.", "values": {"plasma_frequency_eV": 3.33, "rms_fermi_velocity_1e5_m_per_s": 6.4, "resistivity_times_mean_free_path_1e-16_ohm_m2": 32.1, "lowest_plasma_frequency_eV": 0.34, "highest_plasma_frequency_eV": 5.25, "resistivity_times_mean_free_path_along_best_axis_1e-16_ohm_m2": 14.1, "resistivity_times_mean_free_path_along_worst_axis_1e-16_ohm_m2": null}, "structure": {"cell": {"a": 4.837, "b": 3.497, "c": 19.779}, "sites": [["Ca", "2a", 0, 0, 0], ["Ca", "2a", 0, 0, 0.1649], ["Ca", "2b", 0.5, 0, 0.3995], ["Ca", "2b", 0.5, 0, 0.564], ["Ga", "2a", 0, 0, 0.8257], ["Sn", "2b", 0.5, 0, 0.7472], ["N", "2a", 0, 0, 0.5848], ["N", "2b", 0.5, 0, 0.9798]], "relaxed_in": "r²SCAN", "starting_structure": "a calculated one from the Open Quantum Materials Database"}, "ground_state": {"method": "r²SCAN", "program": "dft", "energy_above_hull_meV_per_atom": 88, "magnetic_order": "none"}, "notes_on_the_results": {"notes": ["The plasma frequency is 5.25 eV along b, 2.38 along a and 0.34 along c, with a root mean square of 3.33. On their own k-mesh, these sums have 0.22 states per eV and atom at the Fermi level.", "The resistivity times λ is 14.1 × 10⁻¹⁶ Ω m² along b, 45.7 along a and 1200 along c, with a harmonic mean of 32.1. A product of over 999 isn't given as a value, since it is only rough, and the k-mesh's noise can make it far too low."]}, "run_times": {"this_property": ["r²SCAN single point with band energies (8 atoms, 336 k-points, bands at 96 k-points): 30 s on 4 vCPUs (AMD EPYC).", "r²SCAN single point with band energies, 4 runs (8 atoms, 336 k-points): from 10 s (bands at 320 k-points) to 19 s (bands at 600 k-points) on 16 vCPUs (AMD EPYC), summing to 54 s.", "BoltzTraP2, band interpolation and Boltzmann transport, 3 runs (8 atoms, 3 bands): from 3 s (96 irreducible k-points) to 4 s (600 irreducible k-points) on 4 vCPUs (Intel Xeon), summing to 10 s.", "Together these used 17 vCPU-minutes."]}}